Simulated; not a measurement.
{"formula": "BaAuAl", "space_group": "P2_13", "property": "Mössbauer parameters", "of": {"nucleus": "197Au"}, "method": {"name": "r²SCAN", "program": "dft", "known_error": "Those of linear gold(I) were 11 to 38% too small, and those of square-planar gold(III) up to 1.9 mm/s off, most of all where the measured one is near zero."}, "notes": ["Spin–orbit coupling is left out, which can move the gradients at and beside Au. In our tests it moved some heavy elements' by next to nothing, and Bi's in Bi₂Se₃ by over half.", "The line was fitted to shifts from −1.47 to +2.45 mm/s, so one outside that range may be further off."], "values": {"sites": {"Au": {"isomer_shift_mm_per_s": null, "quadrupole_splitting_mm_per_s": 4.5, "Vzz_1e21_V_per_m2": 42.4, "asymmetry": 0, "Vzz_axis": "along ⟨111⟩"}}}, "structure": {"cell": {"a": 7.006}, "sites": [["Ba", "4a", 0.1068, 0.1068, 0.1068], ["Au", "4a", 0.837, 0.837, 0.837], ["Al", "4a", 0.4046, 0.4046, 0.4046]], "relaxed_in": "r²SCAN", "starting_structure": "a calculated one from the Open Quantum Materials Database"}, "ground_state": {"method": "r²SCAN", "program": "dft", "energy_above_hull_meV_per_atom": 0, "magnetic_order": "none"}, "notes_on_the_results": {"notes": ["The parameters are for atoms at rest. Velocities are for the γ ray of 77.3 keV. The splitting has the sign of eQVzz, for the ground level's tabulated quadrupole moment Q of +547 mb (Stone, IAEA, INDC(NDS)-0833, 2021).", "At Au the isomer shift comes out as +6.07 mm/s.", "By Löwdin's projections in the DFT code, Au's d orbitals hold 9.60 electrons, and dxy + dx²−y² − (dxz + dyz)/2 − dz² is −0.08, with z along the axis of Vzz. These counts move charge from anions to cations, so they compare only between sites with like neighbours, and to about 0.03 electron. A positive imbalance makes Vzz more positive, but uneven p orbitals, which aren't counted, often outweigh it.", "The isomer shift is against a source in Pt, from the density at the nucleus by a straight line that is fitted to the measured shifts of 12 sites. It misses those by nearly a fifth of their range, so the shift isn't given as a value."]}, "run_times": {"this_property": ["r²SCAN single point with electric field gradients (12 atoms, 9×9×9 k-mesh): 28 s on 4 vCPUs (Intel Xeon).", "r²SCAN single point with electric field gradients on a coarser k-mesh as a check (12 atoms, 250 k-points): 13 s on 4 vCPUs (Intel Xeon).", "r²SCAN single point (12 atoms, 250 k-points): 30 s on 4 vCPUs (AMD EPYC).", "Together these used 4.7 vCPU-minutes."]}}